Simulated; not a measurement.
{"formula": "BiCoSe", "space_group": "P2_13", "property": "point defect", "of": {"defect": "Br on Se's site"}, "method": {"name": "DD-RSH-CAM supercell at one k-point, with the atoms held where r²SCAN left them after a search in PBEsol, and corrected for its size", "program": "VASP 6.6.1, with our DFT code for the band gap and the permittivities, and pydefect 0.10.1 for the correction", "known_error": "Seventeen donors' levels were 0.19 eV from measured ones on average, but the six deeper than 0.1 eV were 0.4 off and the worst 1.7."}, "notes": ["The remaining notes are on the crystal's structure and ground state.", "Without spin–orbit coupling, the gap in r²SCAN of a compound of Pb, Bi or Po can be far wider than the real one, as it is in PbTe and Bi₂Te₃.", "With spin–orbit coupling a gap in r²SCAN is usually too narrow, so it needn't be nearer the real one than the gap without.", "r²SCAN puts the magnetic metals Cr, Fe and Co too low in energy beside many of their compounds, so this crystal's energy above the hull may be too high."], "caution": "Some of these results are doubtful; see the notes after them.", "structure": {"cell": {"a": 6.133}, "sites": [["Bi", "4a", 0.3658, 0.3658, 0.3658], ["Co", "4a", 0.0172, 0.0172, 0.0172], ["Se", "4a", 0.6257, 0.6257, 0.6257]], "relaxed_in": "r²SCAN", "starting_structure": "a calculated one from the Alexandria database"}, "values": {"stable_charges": null, "transition_levels": null}, "ground_state": {"method": "r²SCAN", "program": "our DFT code", "energy_above_hull_meV_per_atom": 115, "magnetic_order": "none"}, "notes_on_the_results": {"notes": ["Those differ slightly, which adds to the error of any difference between the runs, and can by itself fail a check.", "Charges from +1 to −1 were calculated, in a supercell of 48 atoms whose images lie 10.6 Å apart. There, at one mean-value k-point, away from Γ, VASP relaxed ten defect structures with PBEsol, and then, with r²SCAN, the best at each charge that the defect held. A relaxation stops, often at its first step in the second functional, once it is predicted to gain under 4 meV more in the first or 8 meV in the second, and that gain is counted. One that runs out of steps may have up to 50 meV left. The size correction (after Kumagai and Oba) uses a static permittivity of 35, from our DFT code's perturbation theory with r²SCAN. That functional gives this crystal a direct gap of only 0.54 eV, so the permittivity is a rough one, from a coarse k-mesh that avoids the points of high symmetry.", "VASP then ran DD-RSH-CAM on two of the defect's structures and on the perfect cell, with the atoms held. Those are the states that were stable in r²SCAN or might become so, and the hybrid hasn't tested any other charge. The valence-band top is the perfect cell's highest level, moved by r²SCAN's step from its k-point to the true top, and the gap of 1.1 eV is DD-RSH-CAM's by our DFT code. These values leave out spin–orbit coupling, which narrows the ground state's gap by 0.11 eV. DD-RSH-CAM's share of exact exchange falls from 100% at short range to 3% at long range, which is the inverse of the crystal's electronic permittivity, and is half way between at 0.4 Å. Where a band edge is made of d levels whose shell isn't full, DD-RSH-CAM's gap can be far too wide: by 1 to 3 eV in the monoxides from MnO to NiO (Liu et al., 2020, J. Phys.: Condens. Matter 32, 015502). In our tests it is 0.7 eV too wide in TiO₂, whose shell is empty, and in LiCoO₂, whose cobalt has no moment, it is 6.5 eV where HSE06 gives 4.2.", "Its levels in DD-RSH-CAM aren't settled, since not every run finished soundly.", "Counting from the valence-band top, the study from r²SCAN's energies, in HSE06's gap of 0.8 eV, has (+1/0) shallow, about 0.035 eV from the conduction-band bottom by a hydrogen-like model.", "These further numbers aren't settled. DD-RSH-CAM has only a state at a charge of +1, and so no level.", "The remaining notes are on the crystal's structure and ground state.", "Learned potentials relaxed some other structures of this formula and put them higher, and DFT didn't calculate them, so one may still be lower."]}, "run_times": {"this_property": ["Our DFT code, r²SCAN DFPT permittivity and Born charges with their ground state (12 atoms, 250 k-points, further k-points of its own for the field's response): 83 s on 16 vCPUs (Intel Xeon).", "Our DFT code, RPA@r²SCAN dielectric matrix at one q-point with its ground state (12 atoms, 4 k-points, 962 empty bands, 150 eV screening cutoff): 26 s on 16 vCPUs (Intel Xeon).", "Our DFT code, DD-RSH-CAM single point (12 atoms, 54 k-points): 82 s on 16 vCPUs (Intel Xeon).", "Our DFT code, DD-RSH-CAM's screened stand-in single point with band energies (12 atoms, 54 k-points, bands at 3 k-points): 3.6 min on 16 vCPUs (Intel Xeon).", "Our DFT code, HSE06 single point with band energies (12 atoms, 54 k-points, bands at 3 k-points): 2.3 min on 16 vCPUs (Intel Xeon).", "Our DFT code, HSE06 single point (12 atoms, 54 k-points): 58 s on 16 vCPUs (Intel Xeon).", "Our DFT code, r²SCAN single point with band energies (12 atoms, 5×5×5 k-mesh, bands at 4 k-points): 24 s on 4 vCPUs (Intel Xeon).", "Our DFT code, r²SCAN DFPT permittivity and Born charges with their ground state (12 atoms, 32 k-points): 28 min on 4 vCPUs (Intel Xeon).", "Our DFT code, r²SCAN DFPT Γ-point phonons with their ground state (12 atoms, 32 k-points): 23 min on 16 vCPUs (Intel Xeon).", "pydefect, finite-size charge corrections, 10 runs: 2 to 3 s each on 4 vCPUs (AMD EPYC), summing to 26 s.", "Its runs, timed or not, include those on the perfect crystal, and the semilocal search for the defect's structures."]}}